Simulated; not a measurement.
{"formula": "LaUZn2Sb2O2", "space_group": "P4mm", "property": "electric field gradients and quadrupole couplings", "method": {"name": "r²SCAN", "program": "dft", "known_error": "In our tests on 74 crystals, none a known magnet or with a U, 83 quadrupole couplings lay typically 10% from the measured ones, but small ones can be far off, and in four salts with nearly degenerate d orbitals Fe's Mössbauer splittings were mostly 1.6 to 3 times too large."}, "notes": ["The gradients are for atoms at rest. Vzz is the tensor's principal value of largest size. A coupling is the size of eQVzz/h, for the isotope's tabulated quadrupole moment Q (Stone, IAEA, INDC(NDS)-0833, 2021). A site's number counts its element's sites in the structure's order.", "Spin–orbit coupling is left out, which can move the gradients at and beside U and Sb. In our tests it moved some heavy elements' by next to nothing, and Bi's in Bi₂Se₃ by over half.", "The remaining notes are on the crystal's structure and ground state.", "A partly filled 5f shell has several states in r²SCAN, and a calculation can end in one that is up to 0.1 eV per atom above the lowest, with another gap and another ranking of the magnetic orders. In our tests, r²SCAN's volumes for metals with moments on uranium ran from 4% too small to 7% too large.", "r²SCAN puts the filled 5f levels of uranium too high and the empty ones too low, so the real gap may be much wider than r²SCAN's.", "r²SCAN can choose the wrong magnetic order, or give one to a crystal that really has none."], "caution": "Some of these results are doubtful; see the notes after them.", "structure": {"cell": {"a": 4.169, "c": 9.593}, "sites": [["La", "1a", 0, 0, 0], ["U", "1b", 0.5, 0.5, 0.2469], ["Zn", "2c", 0.5, 0, 0.6217], ["Sb", "1a", 0, 0, 0.4419], ["Sb", "1b", 0.5, 0.5, 0.8041], ["O", "2c", 0.5, 0, 0.1292]], "relaxed_in": "r²SCAN", "starting_structure": "a calculated one from the Open Quantum Materials Database"}, "values": {"sites": {"La": {"Vzz_1e21_V_per_m2": 9.75, "asymmetry": 0.25, "isotope": "139La", "quadrupole_coupling_size_MHz": 48.6, "highest_NQR_line_MHz": 10.3}, "U": {"Vzz_1e21_V_per_m2": null}, "Zn": {"Vzz_1e21_V_per_m2": -1.16, "asymmetry": 0.67, "isotope": "67Zn", "quadrupole_coupling_size_MHz": 3.42, "highest_NQR_line_MHz": 0.955}, "Sb1": {"Vzz_1e21_V_per_m2": 4.6, "asymmetry": 0.1, "Vzz_axis": "along c", "isotope": "121Sb", "quadrupole_coupling_size_MHz": 60.4, "highest_NQR_line_MHz": 18.1}, "Sb2": {"Vzz_1e21_V_per_m2": 5.25, "asymmetry": 0.08, "Vzz_axis": "at 46° to its shortest bond (to Zn)", "isotope": "121Sb", "quadrupole_coupling_size_MHz": 68.9, "highest_NQR_line_MHz": 20.6}, "O": {"Vzz_1e21_V_per_m2": 0.96, "asymmetry": 0.95, "isotope": "17O", "quadrupole_coupling_size_MHz": 0.594, "highest_NQR_line_MHz": 0.158}}}, "ground_state": {"method": "r²SCAN", "program": "dft", "energy_above_hull_meV_per_atom": 56, "magnetic_order": "antiferromagnetic", "kind_of_order_is_decided_in_this_method": false}, "notes_on_the_results": {"notes": ["In 10²¹ V/m², Vzz comes out as +33.2 (asymmetry 0.09) at U. That isn't given as a value, since the f shell may be partly filled, and this calculation can't be relied on for which of its orbitals are filled.", "By Löwdin's projections, Sb1's p orbital along the axis of Vzz holds 1.43 electrons, and the two across it 1.44 each on average; Sb2's p orbital along the axis of Vzz holds 1.44 electrons, and the two across it 1.47 each on average. These counts move charge from anions to cations, so they compare only between sites with like neighbours, and to about 0.03 electron. In our tests an imbalance of under 0.2 electron followed the gradient poorly.", "The gradients are those of the magnetic state, whose order, uneven filling of the orbitals or slight distortion can give a site a gradient or an asymmetry that the structure's symmetry forbids. Where it makes a site's atoms differ, the largest is given. Vzz runs from +4.15 to +4.60 at Sb1, from +7.85 to +9.75 at La, from −1.16 to +1.15 at Zn and from −0.41 to +0.96 at O. An NQR line leaves out the hyperfine field of that order, which would split it.", "Where the asymmetry is near 1, Vzz's sign and axis say little.", "The remaining notes are on the crystal's structure and ground state.", "The ground state's moments on uranium are the spins alone, without the orbital moments that spin–orbit coupling brings. The real moments on uranium, and their order, may be quite different, and in many such metals they vanish.", "The magnetic order is undecided, since the lowest states are too close to rank with confidence.", "In its magnetic order, a distortion shifts atoms by up to 0.03 Å, which is averaged out in the structure that is given."]}, "run_times": {"this_property": ["r²SCAN single point with electric field gradients, 2 runs (32 atoms, spin-polarised): 4.7 min (96 k-points) and 7.1 min (160 k-points) on 16 vCPUs (Intel Xeon).", "r²SCAN single point (32 atoms, 160 k-points, spin-polarised): 4.3 min on 16 vCPUs (AMD EPYC).", "Together these used 4.3 vCPU-hours."]}}